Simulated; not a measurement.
{"formula": "YP5O14", "space_group": "C2/c", "property": "point defect", "of": {"defect": "interstitial O"}, "method": {"name": "DD-RSH-CAM supercell at one k-point, with the atoms held where r²SCAN left them after a search in PBEsol, and corrected for its size", "program": "VASP 6.6.1, with our DFT code for the band gap and the permittivities, and pydefect 0.10.1 for the correction"}, "notes": ["Charges from +2 to −2 were calculated, in a supercell of 80 atoms whose images lie 9.1 Å apart. There, at one mean-value k-point, away from Γ, VASP relaxed 16 defect structures with PBEsol, and then, with r²SCAN, the best at each charge that the defect held. A relaxation stops, often at its first step in the second functional, once it is predicted to gain under 4 meV more in the first or 8 meV in the second, and that gain is counted. One that runs out of steps may have up to 50 meV left. The size correction (after Kumagai and Oba) uses a static permittivity of 5.6 to 6.1 by axis.", "Each charge's spin was chosen at a k-point that splits degenerate levels, and in PBEsol unless another came close there, so a higher one may be the true one. Only its likeliest places were calculated, so a lower one may have been missed. Only the nearest neighbours are listed, so longer bonds may be left out.", "The remaining notes are on the crystal's structure and ground state.", "The gap in r²SCAN is typically 20 to 30% too narrow, by our tests."], "caution": "Some of these results are doubtful; see the notes after them.", "structure": {"cell": {"a": 12.919, "b": 12.791, "c": 12.467, "beta": 91.43}, "sites": [["Y", "4e", 0, 0.0201, 0.25], ["Y", "4e", 0, 0.4684, 0.25], ["P", "8f", 0.0239, 0.3486, 0.5336], ["P", "8f", 0.146, 0.034, 0.9996], ["P", "8f", 0.1488, 0.1683, 0.6029], ["P", "8f", 0.1779, 0.2483, 0.2605], ["P", "8f", 0.1823, 0.3632, 0.8906], ["O", "8f", 0.0239, 0.3983, 0.4273], ["O", "8f", 0.0602, 0.4028, 0.6327], ["O", "8f", 0.0769, 0.0655, 0.087], ["O", "8f", 0.0855, 0.2393, 0.5223], ["O", "8f", 0.0899, 0.1287, 0.693], ["O", "8f", 0.0918, 0.3019, 0.9437], ["O", "8f", 0.113, 0.038, 0.8863], ["O", "8f", 0.1161, 0.1549, 0.2844], ["O", "8f", 0.1291, 0.3491, 0.2322], ["O", "8f", 0.1527, 0.4516, 0.8219], ["O", "8f", 0.1935, 0.0822, 0.5273], ["O", "8f", 0.2419, 0.2731, 0.8348], ["O", "8f", 0.2441, 0.2375, 0.636], ["O", "8f", 0.2496, 0.3966, 0.9916]], "relaxed_in": "r²SCAN", "starting_structure": "a calculated one from the Materials Project"}, "values": {"host_band_gap_eV": 10.35, "stable_charges": [2, 1, 0, -2], "further_charges_may_be_stable": true, "transition_levels": [{"charges": "+2/+1", "above_valence_band_eV": 1.47, "below_conduction_band_eV": 8.88}, {"charges": "+1/0", "above_valence_band_eV": 4.13, "below_conduction_band_eV": 6.22}, {"charges": "0/-2", "above_valence_band_eV": 4.57, "below_conduction_band_eV": 5.78}]}, "ground_state": {"method": "r²SCAN", "program": "our DFT code", "energy_above_hull_meV_per_atom": 0, "magnetic_order": "none"}, "notes_on_the_results": {"notes": ["VASP then ran DD-RSH-CAM on five of the defect's structures and on the perfect cell, with the atoms held. Those are the states that were stable in r²SCAN or might become so, and the hybrid hasn't tested any other charge. The valence-band top is the perfect cell's highest level, moved by r²SCAN's step from its k-point to the true top, and the gap of 10.4 eV is DD-RSH-CAM's by our DFT code. DD-RSH-CAM's share of exact exchange falls from 100% at short range to 39% at long range, which is the inverse of the crystal's electronic permittivity, and is half way between at 0.3 Å.", "As the Fermi level rises through the gap, the defect's charge goes from +2 to +1, then 0, then −2. (+2/+1) lies 1.47 eV above the valence-band top and 8.88 eV below the conduction-band bottom. (+1/0) lies 4.13 eV above the valence-band top and 6.22 eV below the conduction-band bottom. (0/−2) lies 4.57 eV above the valence-band top and 5.78 eV below the conduction-band bottom. It takes more than one electron at once, but there the charge −1 lies 0.10 eV higher, so near that a negative U isn't shown.", "Counting from the valence-band top, the study from r²SCAN's energies, in HSE06's gap of 7.5 eV, has (+2/+1) at 0.16 eV; (+1/0) at 1.88 eV; (0/−1) at 2.51 eV; (−1/−2) at 2.87 eV. That puts (+2/+1) 7.33 eV, (+1/0) 5.61 eV, (0/−1) 4.99 eV and (−1/−2) 4.62 eV below HSE06's conduction-band bottom.", "At a charge of −2, it has 1 P at 1.48 Å, and one P atom has moved 1.2 Å towards it. At a charge of 0, it has 1 O at 1.55 Å and 1 P at 1.69 Å. At a charge of +1, with one unpaired electron and 89% of the atoms' spin on one O, it has 1 O at 1.39 Å. At a charge of +2, it has 2 O at 1.44 to 1.54 Å.", "At a charge of +2, DD-RSH-CAM leaves a force of 3.1 eV/Å, net of any in the perfect cell, on an atom, so that state might gain up to some tenths of an eV by relaxing.", "In the study in r²SCAN, the last hole at a charge of +2 is bound hardly more deeply, if at all, than one that traps itself in the perfect crystal, which gains 1.08 eV with its self-interaction avoided. So it may belong or pass to the host, and that charge may not be stable. In our tests on nine oxides of Zn, Cd or main-group metals, DD-RSH-CAM's gap was always wider than the measured one, by 0.7 eV on average. So this gap may be too wide, and levels may lie nearer one edge or both than is given."], "on_the_method": {"known_error": "This sort of defect wasn't checked systematically, but donors' levels deeper than 0.1 eV were 0.4 eV from measured ones on average, and anion vacancies' 0.2 eV."}}, "run_times": {"this_property": ["Our DFT code, r²SCAN DFPT permittivity and Born charges with their ground state (80 atoms, 12 k-points, further k-points of its own for the field's response): 48 s on 16 vCPUs (AMD EPYC).", "Our DFT code, RPA@r²SCAN dielectric matrix at one q-point with its ground state (80 atoms, 1 k-point, 4,296 empty bands, 100 eV screening cutoff): 6.8 min on 16 vCPUs (AMD EPYC).", "Our DFT code, DD-RSH-CAM single point (80 atoms, 9 k-points): 5.1 min on 32 vCPUs (Intel Xeon).", "Our DFT code, DD-RSH-CAM's screened stand-in single point with band energies (80 atoms, 9 k-points, bands at 1 k-point): 8.0 min on 32 vCPUs (Intel Xeon).", "Our DFT code, r²SCAN single point (80 atoms, 12 k-points): 15 s on 16 vCPUs (AMD EPYC).", "Our DFT code, HSE06 single point with band energies (80 atoms, 9 k-points, bands at 1 k-point): 5.8 min on 32 vCPUs (AMD EPYC).", "Our DFT code, r²SCAN single point with band energies (80 atoms, 30 k-points, bands at 4 k-points): 22 s on 16 vCPUs (AMD EPYC).", "Our DFT code, r²SCAN DFPT Γ-point phonons, permittivity and Born charges with their ground state (80 atoms, 12 k-points, further k-points of its own for the field's response): 7.9 min on 16 vCPUs (AMD EPYC).", "pydefect, finite-size charge corrections, 19 runs: 2 s each on 4 vCPUs, summing to 38 s.", "Its runs, timed or not, include those on the perfect crystal, and the semilocal search for the defect's structures."]}}